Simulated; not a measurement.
{"step": "Co(acac)* → Co* + acac*", "abbreviations": {"acac": "acetylacetonate, C5H7O2"}, "face": "CoSi₂(111)", "about": "Part of a network of reactions for the thermal atomic layer deposition of CoSi2 on itself. The slab was cut from the crystal at rev-vdW-DF2's lattice (a = 5.349 Å), and is 10.7 Å thick, with its lowest 50% of atoms held and Si outermost. In rev-vdW-DF2 it had the lowest surface energy of 18 endings of 9 low-index faces that aren't polar, each in its smallest cell, at chemical potentials midway between those of the film's equilibria with its two neighbouring solids. In rev-vdW-DF2's tests of this slab with Cl, CO and an adatom, a finer k-mesh than the energies' moved an energy of adsorption by up to 0.02 eV (1.6%), a wider cell (where the site was the same) by 0.01 eV (1.2%), and more held layers by 0.09 eV (7.5%), where the percentages are of those energies' mean size.", "method": "Plane-wave PAW DFT in our DFT code. rev-vdW-DF2 made the structures and vibrations, from starts that learned potentials proposed, and r²SCAN+rVV10, optB88-vdW and RPBE are single points on those structures. optB88-vdW is close kin to rev-vdW-DF2, so their agreement shows little, and RPBE has no dispersion, so it binds large fragments too weakly. A star marks what is adsorbed. Each fragment is alone in its cell on a clean face, where a film that grows is crowded and rough. Energies are electronic, with no zero-point energy unless they say so. The slab is Co36Si72, with its lowest 54 atoms held, in a cell of 1.12 nm² by 30 Å, with a dipole correction. Its k-mesh is 2×2 shifted for structures and 3×3 shifted for energies, which are extrapolated from a Gaussian smearing of 0.2 eV. Each energy had a search for lower electronic states. rev-vdW-DF2's also tested for a magnet, and the other methods have spin only where it found one. Wavenumbers are with the slab held still, so by the reduced mass the stretch of a bond to one of its atoms is too low, by up to about half where that atom is much the lighter. Reactants and products are each at their lowest found, and apart, from runs that aren't among those timed here. Atoms count as bonded within 1.22 times the sum of their covalent radii plus 0.1 Å, and hollows of different stacking aren't told apart.", "search": "The learned potential PET-MAD began 32 scans, and refined the lowest, which it also tried at 24 other places. Another learned potential climbed from 32 copies of the lowest tops. DFT tried 4 of the lowest paths, and a lower one may exist. Moves between sites and conformers are taken to be faster than the step. One calculator jumped between all these structures, which is the likely cause of any warning on its trajectory's energy.", "known_errors": ["Against 15 barriers of small molecules on Ru, Rh, Ir and NiAl, derived from measurements (three are those of functionals that match molecular beams, one of them RPBE), the mean absolute error was 0.41 eV (46% of the mean size) in rev-vdW-DF2, 0.50 (55%) in r²SCAN+rVV10, 0.35 (39%) in optB88-vdW and 0.16 (18%) in RPBE. On average rev-vdW-DF2 put the 7 from the gas 0.56 eV (77%) too low, the 5 splittings on the surface 0.29 eV (31%) too low and the 3 recombinations 0.28 eV (22%) too high. In rev-vdW-DF2, 29 differences between them of over 0.2 eV (0.87 on average) were 58% off, and 86% had the right sign. So rev-vdW-DF2 missed our pass mark (0.2 eV and 25%, with differences under 50% off and 85% right in sign). RPBE met it. Trends between faces are barely tested. No measured case had a halogen, a precursor or a large ligand, or was on Mo or a silicide.", "In all 26 whole reactions that were checked against tabulated enthalpies (of metal halides, carbonyls and RuO₄), all four methods put the way from the gaseous precursor to the film too far uphill, by a mean 1.6 to 1.9 eV a molecule (47% to 57% of the mean size). Their spread doesn't show this error, and how it's shared among the steps is unknown.", "A random 162 steps were searched again on PET-MAD alone, about three times as hard and from another seed. In rev-vdW-DF2 its top was over 0.1 eV lower (about 14% of a typical barrier) in 24, and that much higher in 11. Only 10 of the lower ones were converged saddles that lead to the products, and those were at most 0.5 eV lower.", "As a test of the program alone, VASP made r²SCAN+rVV10 single points on the same structures for 1099 steps of smaller fragments without spin. Its barriers differed from our DFT code's by a mean 0.004 eV (0.6% of their mean size), and by at most 0.03."], "outcome": "The top is a saddle that was converged on DFT's forces, with a negative curvature along its mode. DFT relaxations from its two sides gave the structures before and after it. Those could stop at 0.05 eV/Å, so either may be a shelf and no true minimum.", "reaction_energy_eV": {"rev-vdW-DF2": -0.04, "r²SCAN+rVV10": -0.31, "optB88-vdW": -0.13, "RPBE": -0.18, "range": "0.27 eV, 164% of their mean size (0.27 eV without RPBE)", "signs": "agree"}, "in_rev-vdW-DF2": {"apart": {"Co(acac)*": "Co to 3 Co and 4 Si; C to 1 Si; O to 1 Si", "Co*": "Co to 3 Co and 4 Si", "acac*": "O to 1 Si (×2)"}, "along_the_path": {"before": {"eV_against_the_top_on_the_structures_mesh": -0.2, "parting_Co1–O7_Å": 1.99, "bonded": "Co to 3 Co and 4 Si; O to 1 Si"}, "top": {"eV_against_the_top_on_the_structures_mesh": 0.0, "parting_Co1–O7_Å": 3.1, "bonded": "Co to 3 Co and 4 Si; O to 1 Si"}, "after": {"eV_against_the_top_on_the_structures_mesh": -0.02, "parting_Co1–O7_Å": 4.08, "bonded": "Co to 3 Co and 4 Si; O to 1 Si"}}, "at_the_top": {"bonds_to_the_slab_Å": {"Co1–Si(s)": [2.2, 2.29, 2.3, 2.3], "Co1–Co(s)": [2.52, 2.52, 2.53], "O15–Si(s)": [1.73]}, "own_bonds_Å": {"C2–C6": 1.51, "C6–O7": 1.24, "C6–C8": 1.47, "C8–C10": 1.37, "C10–C11": 1.49, "C10–O15": 1.35}, "bader_charge_e": -0.99, "bader_charges_e": {"Co1": -0.18, "C2": -0.01, "C6": 0.94, "O7": -1.12, "C8": -0.1, "C10": 0.57, "C11": 0.01, "O15": -1.34}, "work_function_eV": {"clean": 5.15, "with_it": 4.85}, "d_band_centre_of_the_bonded_atoms_when_clean_eV": -1.26, "moment_of_the_cell_μB": 0.77, "largest_move_of_a_slab_atom_Å": 0.22, "wavenumbers_cm-1": "19i 41 72 81 84 93 104 130 171 197 201 204 209 321 362 434 487 554 568 628 808 826 931 957 994 998 1004 1132 1216 1310 1330 1350 1390 1406 1412 1418 1517 1627 2920 2932 2966 2987 3053 3073 3073", "structure_Å": "Co1 0.00 0.00 0.64; C2 -2.82 -0.25 3.64; H3 -2.09 -1.01 3.92; H4 -3.45 -0.62 2.81; H5 -3.50 -0.05 4.49; C6 -2.11 1.03 3.24; O7 -0.89 1.15 3.38; C8 -2.97 2.05 2.61; H9 -3.95 1.72 2.27; C10 -2.72 3.40 2.52; C11 -1.61 4.13 3.18; H12 -1.06 4.74 2.44; H13 -2.05 4.85 3.90; H14 -0.92 3.45 3.69; O15 -3.58 4.19 1.83; Si(s) 0.02 -0.02 -1.56; Co(s) -1.87 -1.11 -0.63; Co(s) 1.89 -1.09 -0.62; Co(s) 0.02 2.16 -0.66; Si(s) 1.94 1.13 0.18; Si(s) 0.01 -2.26 0.21; Si(s) -1.92 1.13 0.08; Si(s) -3.78 4.32 0.13"}}, "run_times": ["a search for a fragment's poses with the learned potential PET-MAD (123 atoms): 1,990 s on 16 vCPUs (AMD EPYC).", "a search for a step's saddles with the learned potential PET-MAD (123 atoms): 3,117 s on 16 vCPUs (AMD EPYC).", "rev-vdW-DF2 search for a saddle and its ends in our DFT code, with the learned potential PET-MAD choosing the steps, 2 runs (123 atoms): 1,025 to 2,561 s each on 16 vCPUs (AMD EPYC).", "rev-vdW-DF2 relaxation of a slab in our DFT code (108 atoms): 32 s on 16 vCPUs (AMD EPYC).", "rev-vdW-DF2 single point on a slab in our DFT code, with a search for lower electronic states, 2 runs (108 atoms): 27 to 418 s each on 16 vCPUs (AMD EPYC).", "r²SCAN+rVV10 single point on a slab in our DFT code, with a search for lower electronic states (108 atoms): 159 s on 16 vCPUs (AMD EPYC).", "optB88-vdW single point on a slab in our DFT code, with a search for lower electronic states (108 atoms): 43 s on 16 vCPUs (AMD EPYC).", "RPBE single point on a slab in our DFT code, with a search for lower electronic states (108 atoms): 38 s on 16 vCPUs (AMD EPYC).", "searches for saddles and their ends with a learned potential, and not DFT (123 atoms): 30 s on one shared H100.", "rev-vdW-DF2 single point on a slab in our DFT code, with a search for lower electronic states (123 atoms): 330 s on 32 vCPUs (Intel Xeon).", "r²SCAN+rVV10 single point on a slab in our DFT code, with a search for lower electronic states (123 atoms): 428 s on 32 vCPUs (AMD EPYC).", "optB88-vdW single point on a slab in our DFT code, with a search for lower electronic states (123 atoms): 582 s on 32 vCPUs (Intel Xeon).", "RPBE single point on a slab in our DFT code, with a search for lower electronic states (123 atoms): 155 s on 32 vCPUs (AMD EPYC).", "rev-vdW-DF2 force constants of an adsorbate by finite differences in our DFT code, 3 runs (123 atoms): 1,190 to 1,371 s each on 16 vCPUs (AMD EPYC)."]}